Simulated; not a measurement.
{"formula": "LaNiIrSnP", "space_group": "P4/nmm", "property": "Bader charges", "method": {"name": "r²SCAN, with Bader's analysis of the density", "program": "our DFT code", "known_error": "In our tests on over 100 crystals, our DFT code's and VASP's mean charges of an element differed by 0.01 e in the median, and by about 0.3 e at most, in perchlorates, where our DFT code's match a calculation with all the electrons."}, "notes": ["A Bader charge is not an oxidation state: in a salt it's usually smaller, and in an alloy it also counts how the atoms share the space.", "Our own script averages the atoms' charges, and gives any maximum of the density on a bond between two like atoms of a non-metal or metalloid to those atoms.", "Electrons between the atoms, as in an electride, count as an atom's unless the density has a maximum there.", "The values leave out spin–orbit coupling."], "values": {"mean_charges_e": {"La": 1.53, "Ni": -0.52, "Ir": -0.48, "Sn": -0.12, "P": -0.4}, "mean_basin_volumes_Å3": {"La": 19.9, "Ni": 15.1, "Ir": 18.4, "Sn": 21.0, "P": 15.3}}, "structure": {"origin_choice": 2, "cell": {"a": 4.134, "c": 10.506}, "sites": [["La", "2c", 0.25, 0.25, 0.2362], ["Ni", "2c", 0.25, 0.25, 0.6589], ["Ir", "2a", 0.75, 0.25, 0], ["Sn", "2b", 0.75, 0.25, 0.5], ["P", "2c", 0.25, 0.25, 0.8694]], "relaxed_in": "r²SCAN", "starting_structure": "a calculated one from the Open Quantum Materials Database"}, "ground_state": {"method": "r²SCAN", "program": "our DFT code", "energy_above_hull_meV_per_atom": 39, "magnetic_order": "none"}, "run_times": {"this_property": ["Our DFT code, r²SCAN single point with Bader charges (10 atoms, 486 k-points): 26 s on 4 vCPUs (AMD EPYC)."]}}